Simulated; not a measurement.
{"formula": "La2RuAg", "space_group": "P2/m", "property": "Bader charges", "method": {"name": "r²SCAN, with Bader's analysis of the density", "program": "our DFT code", "known_error": "In our tests on over 100 crystals, our DFT code's and VASP's mean charges of an element differed by 0.01 e in the median, and by about 0.3 e at most, in perchlorates, where our DFT code's match a calculation with all the electrons."}, "notes": ["A Bader charge is not an oxidation state: in a salt it's usually smaller, and in an alloy it also counts how the atoms share the space.", "Our own script averages the atoms' charges, and gives any maximum of the density on a bond between two like atoms of a non-metal or metalloid to those atoms.", "Electrons between the atoms, as in an electride, count as an atom's unless the density has a maximum there."], "values": {"mean_charges_e": {"La": 1.2, "Ru": -1.45, "Ag": -0.95}, "mean_basin_volumes_Å3": {"La": 23.0, "Ru": 26.2, "Ag": 29.1}}, "structure": {"cell": {"a": 3.482, "b": 3.792, "c": 7.762, "beta": 98.31}, "sites": [["La", "2m", 0.4102, 0, 0.2214], ["Ru", "1b", 0, 0.5, 0], ["Ag", "1f", 0, 0.5, 0.5]], "relaxed_in": "r²SCAN", "starting_structure": "a calculated one from the Alexandria database"}, "ground_state": {"method": "r²SCAN", "program": "our DFT code", "energy_above_hull_meV_per_atom": 42, "magnetic_order": "none"}, "run_times": {"this_property": ["Our DFT code, r²SCAN single point with Bader charges (4 atoms, 2,016 k-points): 19 s on 16 vCPUs (AMD EPYC)."]}}